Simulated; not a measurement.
{"formula": "Ca2LuSbO6", "space_group": "C2/m", "property": "relaxed structure and formation energy", "method": {"name": "r²SCAN", "program": "dft", "known_error": "On oxides and halides in our tests, it missed measured formation enthalpies by 0.07 eV per atom and volumes by 1% on average. Its competing phases and elements may have used any of our builds. Put on one zero, their energies agreed within 0.13 meV per atom in nine of ten, but about one magnetic run in fifty ended in another state."}, "notes": ["A learned potential took the relaxation's first steps, and DFT finished it. No distortion of lower symmetry was looked for, except any that an order of spins or orbitals brings, so the crystal may be unstable against one.", "The values with spin–orbit coupling rest on a further run, with no atom moved. All the others leave it out.", "The hull is built from a list of measured and predicted phases of these elements, in the same method. Most of those were relaxed by a learned potential and then loosely by DFT, which in a few left the potential's cell as it was.", "A label such as O1 counts that element's sites, in the structure's order.", "The formation energy is relative to fcc Ca, hcp Lu (ferromagnetic in r²SCAN, unlike the real metal; the moments lower that metal by about 25 meV per Lu atom), rhombohedral Sb and O₂ molecules.", "The gap in r²SCAN is typically 20 to 30% too narrow, by our tests.", "With spin–orbit coupling a gap in r²SCAN is usually too narrow, so it needn't be nearer the real one than the gap without."], "values": {"formation_energy_eV_per_atom": -2.925, "energy_above_hull_meV_per_atom": 28, "cohesive_energy_eV_per_atom": 5.73, "band_gap_eV": 4.35, "gap_is_direct": false, "least_direct_gap_eV": 4.5, "density_g_per_cm3": 6.06, "volume_Å3_per_atom": 12.96, "magnetic_order": "none", "formation_energy_with_spin_orbit_eV_per_atom": -2.92, "band_gap_with_spin_orbit_eV": 4.21, "least_direct_gap_with_spin_orbit_eV": 4.31, "dimensions_of_bonding": 3, "is_polar": false, "nearest_neighbours_Å": {"Sb–O": 1.98, "Lu–O": 2.17, "Ca–O": 2.33}, "neighbours": {"Ca": "7 O (5 at 2.33 to 2.44 and 2 at 2.96 Å) [2 more O at 3.23 Å]", "Lu": "6 O (4 at 2.17 and 2 at 2.21 Å) [LuO₆ octahedron, angles 86 to 94°]", "Sb": "6 O (4 at 1.98 and 2 at 2.00 Å) [SbO₆ octahedron]", "O1": "1 Sb at 2.00 Å, 1 Lu at 2.21 Å and 3 Ca (1 at 2.33 and 2 at 2.96 Å)", "O2": "1 Sb at 1.98 Å, 1 Lu at 2.17 Å and 2 Ca at 2.42 and 2.44 Å"}, "shortest_distances_of_other_pairs_Å": {"Ca–Sb": 3.34, "Ca–Lu": 3.37, "Ca–Ca": 3.84}, "lowest_mixture_of_other_formulas": [{"formula": "Ca2Sb2O7", "space_group": "Imma", "share_of_atoms": 0.55, "formation_energy_eV_per_atom": -2.36, "structure_is_from": "the Materials Project"}, {"formula": "Lu2O3", "space_group": "Ia-3", "share_of_atoms": 0.25, "formation_energy_eV_per_atom": -3.86, "structure_is_from": "the Materials Project"}, {"formula": "CaO", "space_group": "Fm-3m", "share_of_atoms": 0.2, "formation_energy_eV_per_atom": -3.219, "structure_is_from": "the Materials Project"}], "energy_above_that_mixture_meV_per_atom": -18}, "structure": {"cell": {"a": 9.731, "b": 5.717, "c": 5.66, "beta": 124.58}, "sites": [["Ca", "4i", 0.2476, 0, 0.7235], ["Lu", "2a", 0, 0, 0], ["Sb", "2d", 0, 0.5, 0.5], ["O", "4i", 0.2654, 0, 0.1518], ["O", "8j", 0.0636, 0.2588, 0.328]], "relaxed_in": "r²SCAN", "before_relaxation": {"source": "a calculated one from the Open Quantum Materials Database", "space_group": "C2/m", "cell": {"a": 9.73, "b": 5.713, "c": 5.65, "beta": 124.63}, "sites": [["Ca", "4i", 0.2481, 0, 0.7239], ["Lu", "2a", 0, 0, 0], ["Sb", "2d", 0, 0.5, 0.5], ["O", "4i", 0.2633, 0, 0.1497], ["O", "8j", 0.0634, 0.2572, 0.3255]]}}, "notes_on_the_results": {"notes": ["Through its 7 O, Ca shares edges with 4 Ca, 3 Lu and 3 Sb, and corners with 2 Ca, 1 Lu and 1 Sb. Through its 6 O, Lu shares edges with 6 Ca, and corners with 2 Ca and 6 Sb. Through its 6 O, Sb shares edges with 6 Ca, and corners with 2 Ca and 6 Lu.", "The crystal lies 28 meV per atom above another structure of this formula, one from our own calculations in space group P2_1/c. That structure has a formation energy of −2.953 eV per atom and 12.8 Å³ per atom, and is listed with 20 atoms in its primitive cell. On its own mesh of k-points, that structure's gap is 4.5 eV in r²SCAN.", "The relaxed crystal is itself among the listed phases, one from OQMD.", "No moments survive from a start with parallel spins.", "The band gap is indirect, from the zone-boundary point k = (1, 0, −0.5) to Γ. The least direct gap lies at Γ. Here k is in the reciprocal axes of the conventional cell."]}, "run_times": {"relaxation_and_ground_state": ["The learned potential PET-MAD, first guess at the structure, which DFT may not use (10 atoms): 12 s on 4 vCPUs (AMD EPYC).", "r²SCAN single point, 3 runs (10 atoms): from 6 s (48 k-points) to 17 s (300 k-points) on 4 vCPUs (Intel Xeon), summing to 40 s.", "r²SCAN relaxation (10 atoms, 4×4×4 k-mesh, 5 steps): 14 s on 4 vCPUs (Intel Xeon).", "r²SCAN single point with band energies, 2 runs (10 atoms, 4×4×4 k-mesh): 10 s (bands at 21 k-points) and 23 s (bands at 143 k-points) on 4 vCPUs (Intel Xeon).", "r²SCAN+SOC single point with band energies (10 atoms, 48 k-points, bands at 9 k-points): 18 s on 4 vCPUs (Intel Xeon).", "r²SCAN+SOC single point with band energies (10 atoms, 48 k-points, with a search for the band edges over many further k-points): 19 s on 16 vCPUs (Intel Xeon).", "Together these used 13 vCPU-minutes."]}}